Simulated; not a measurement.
{"film": "amorphous In–Ga oxide (In:Ga = 2:1)", "defect": "one added H", "method": "Plane-wave PAW DFT in VASP 6.6.1, with the potentials In_d, Ga_d_GW, Zn, O and H, at 450 eV, in a periodic amorphous cell of about 72 metal atoms, made self-consistent at the one k-point (¼, ¼, ¼). Each run begins with a rough one in PBEsol, which in a charged cell gives a BRMIX warning, as it starts from neutral atoms. Every run is a single point at a structure that r²SCAN relaxed in our DFT code, in a cell that a learned potential had quenched. A defect's structure is a minimum from a search about one site. It needn't be the lowest there, nor its charge the stable one. The cell has one defect for about 100 O, and a uniform background cancels any charge. Its O are matched to the perfect film's by the least movement, which also names any vacant site, and a distance from the defect is from the nearest of that site and its H. r²SCAN and LAK are meta-GGAs, and HSE06 is a screened hybrid. A shift is a core electron's binding energy, as XPS sees it, less its element's mean in the perfect cell. An initial-state shift has no hole, and is that of the depth of r²SCAN's 1s level, for the metals too. A shift with the hole comes from the cost in total energy of taking an electron from one atom's O 1s, In 3d, Ga 2p or Zn 2p shell and out of the cell, while the valence electrons relax, without spin, and the atoms and the other core electrons are held. That cost less the 1s level's depth is set against its mean over eight O, or two atoms of that metal, drawn at random from the perfect cell, and the difference is added to the initial-state shift. A defect's cell is aligned with the perfect one on the levels of the half of the atoms that lie furthest from the defect. The atoms described are any hydroxyl's O, the nearest metal to any H on metal and, where electrons are trapped, the nearby metal or pair of metals whose spheres gain most s electrons in r²SCAN. Beside an H, those must also match the metals that hold the electrons in our DFT code. If that leaves no O or no metal, the most changed one is added, which is that within 4 Å whose 1s level the defect moves most, up or down. In, Ga and Zn count as bonded to O within 2.65, 2.35 and 2.5 Å, and to H within 2.45, 2.2 and 2.25, and H to O within 1.3.", "film's_making": "The film is modelled by 8 cubic, periodic and stoichiometric cells of 180 atoms, with no surface and no hydrogen of their own. A learned potential cooled each from a melt, at 10 K/ps from 1,900 to 700 K, at no pressure. r²SCAN relaxed the cells to zero pressure, though a cube keeps a shear stress of about 1 GPa, and aged them: it put a vacancy (neutral, and +2) or a proton at each O, or a hydride beside each metal atom, relaxed, undid that and relaxed again, and kept any form that was over 0.04 eV lower with no O–O or metal–metal bond. A wider search can still find lower ones. A sputtered or ALD film isn't made so, and its structure may differ.", "known_errors": "An initial-state shift can have the wrong sign beside a defect: in our first 450 or so defects, r²SCAN's hole added 0.4 to 1.0 eV at a hydroxyl, and took 0.3 to 1.0 eV from a metal with trapped electrons, 0.2 ± 0.1 from a hydride's metal and 0.1 ± 0.2 from an O beside a vacancy. Beside a charged defect that was alone, with no free carriers, the shifts would be roughly 0.2 eV higher for each positive charge and lower for each negative one, which can be 100% of them, and that isn't added. The few drawn atoms leave the zero of the shifts with a hole unsure by about 0.04 eV, or 8% of a shift of 0.5 eV. In five defects' cells, a cutoff of 600 eV or four k-points moved r²SCAN's shifts by at most 0.01 eV, or 2% of their mean size. Between gases, such shifts were within about 5% of those of PySCF with all electrons, though each metal had only two or three gases. No larger cell was tried, and no second code has repeated a film.", "lab_check": "Against hydroxyls' measured O 1s shifts in eight crystalline hydroxides and oxyhydroxides, r²SCAN's were 14% (0.16 eV) off on average, mostly too small, which passes our bar of 25%. LAK's and HSE06's were 12% off. In amorphous InGaZnO₄, ZnGa₂O₄ and ZnAl₂O₄, seven separations of O 1s from a metal's line, less the same in that metal's own oxide, were 92% (0.23 eV) off in r²SCAN, which misses that bar, though the sources themselves scatter by 0.1 to 0.3 eV. The shifts of metal–metal bonds in GaSe and InSe had the right sign and were 33% too small, but are too few for a test. No shift at a vacancy or a hydride was checked.", "series": "XPS shifts: added H atoms in amorphous In–Ga oxide (In:Ga = 2:1)", "cell": {"name": "cell 6, site 120", "atoms_with_no_defect": "In48 Ga24 O108", "side_Å": 13.28, "film's_density_g/cm³": 6.44}, "charge": "−1", "hydrogen_is": "a hydroxyl", "atoms_within_4_Å_of_the_defect_or_described_below,_by_their_numbers_in_this_cell,_xyz_in_Å": "H 180: 0.00 0.00 0.00; O 176: 0.54 -0.74 0.32; O 120: -1.63 0.92 0.90; In 39: 0.67 -2.55 -0.82; In 26: -0.86 -0.03 2.69; O 119: 1.11 0.86 2.62; O 177: 1.54 2.41 -0.87; In 22: 2.83 -0.52 0.89; In 23: 1.65 2.24 1.20; O 84: -0.90 -2.19 -2.09; O 136: 2.01 0.31 -2.44; In 42: -2.07 -0.50 -2.41; Ga 71: -3.39 0.25 0.74; O 124: 2.39 -2.58 0.44; O 91: -0.41 -3.49 0.72; In 27: -1.80 3.00 0.86; O 97: -3.48 -0.90 -0.78; O 166: -2.76 -1.07 2.23; O 141: -2.56 1.48 -2.39; O 127: -0.36 -2.10 3.23; O 114: 0.07 3.46 1.79", "about_this_form": ["A wider search in r²SCAN has since found a lower form at this site and charge.", "Its H is bonded as at charge +1, and metals nearby trap the two further electrons. Except in Ga-rich films with no In, such forms nearly always lie over their site's form at +1 in HSE06, even with the Fermi level at the conduction edge.", "The film doesn't go back once this defect is undone, so its changes include a lasting rearrangement."], "atoms": [{"line": "O 1s of atom 176", "is": "a hydroxyl's O", "neighbours_(and_how_many_O_each_metal_has)": "In at 2.15 Å (5 O), In at 2.38 Å (4 O); H at 0.968 Å", "from_the_defect_Å": 0.97, "in_the_perfect_film": "Ga at 2.11 Å (5 O), Ga at 2.12 Å (5 O), In at 2.12 Å (6 O), In at 2.21 Å (5 O)", "moved_from_there_Å": 3.6, "initial-state_shift_in_r²SCAN_eV": 0.0, "of_which_the_change_from_the_perfect_film_eV": -0.22, "shift_with_the_hole_eV": {"r²SCAN": 0.54, "LAK": 0.65, "HSE06": 0.49}}, {"line": "In 3d of atom 22", "is": "a metal with a share of the trapped electrons", "neighbours": "O at 2.15, 2.28, 2.38 and 2.41 Å; nearest metal In at 3.02 Å", "from_the_defect_Å": 3.02, "in_the_perfect_film": "O at 2.08, 2.12, 2.18, 2.20, 2.42 and 2.44 Å; nearest metal In at 3.28 Å", "moved_from_there_Å": 0.21, "s_electrons_gained_in_r²SCAN": 0.23, "initial-state_shift_in_r²SCAN_eV": 0.35, "of_which_the_change_from_the_perfect_film_eV": -0.16, "shift_with_the_hole_eV": {"r²SCAN": -0.38, "LAK": -0.35, "HSE06": -0.43}}], "other_atoms_within_4_Å": {"columns": "the atom (and its neighbours), its distance from the defect in Å, its initial-state shift in r²SCAN, and the change in that from the perfect film, in eV", "rows": ["O 120 (In2Ga) 2.08 -0.15 -0.09", "In 39 (5 O) 2.76 -0.01 -0.05", "In 26 (6 O) 2.82 -0.07 -0.27", "O 119 (In2Ga, was In3Ga) 2.98 -0.19 -0.78", "O 177 (In2Ga) 2.99 0.05 -0.31", "In 23 (4 O, was 5 O) 3.03 0.17 0.19", "O 84 (In3) 3.15 0.30 0.11", "O 136 (In2Ga, was In3) 3.18 -0.12 0.00", "In 42 (5 O) 3.22 0.10 0.07", "Ga 71 (5 O) 3.48 0.10 -0.04", "O 124 (In4) 3.54 -0.01 0.03", "O 91 (In4) 3.59 -0.42 0.06", "In 27 (5 O) 3.60 -0.45 -0.06", "O 97 (InGa2) 3.68 0.56 0.13", "O 166 (In3Ga) 3.71 -0.09 -0.09", "O 141 (In3) 3.80 -0.39 -0.05", "O 127 (In4) 3.87 -0.02 -0.18", "O 114 (In3) 3.89 -0.41 -0.12"]}, "initial-state_shifts_in_r²SCAN_of_the_cell's_107_O_other_than_a_hydroxyl's": {"mean_change_from_the_perfect_film_of_the_12_within_4_Å_eV": -0.11, "greatest_eV": {"here": 0.7, "at_the_same_sites_in_the_perfect_film": 0.8}, "number_over_+0.8_eV": {"here": 0, "at_the_same_sites_in_the_perfect_film": 0}}, "rough_addition_to_the_shifts_beside_the_defect_if_it_were_alone,_with_no_background_or_free_carriers,_as_a_point_charge_in_the_film's_calculated_static_permittivity_eV": -0.17, "mean_seconds_for_one_hole_on_16_vCPUs,_with_the_last_two_starting_from_r²SCAN's_orbitals": {"the start in PBEsol": 322, "r²SCAN": 577, "LAK": 950, "HSE06": 3012}, "run_times": ["r²SCAN ground state, with core levels and field gradients, in VASP, 2 runs (180 to 181 atoms): 545 to 628 s each on 16 vCPUs (Intel Xeon).", "single points with a core hole in r²SCAN, then LAK, then HSE06, in VASP, 2 runs (181 atoms): 3,818 to 5,907 s each on 16 vCPUs (AMD EPYC, Intel Xeon).", "LAK ground state, with core levels and field gradients, in VASP (181 atoms): 1,082 s on 16 vCPUs (AMD EPYC).", "HSE06 ground state, with core levels and field gradients, in VASP (181 atoms): 2,121 s on 16 vCPUs (Intel Xeon)."]}